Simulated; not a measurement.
{"film": "amorphous In–Zn oxide (In:Zn = 1:5)", "defect": "one added H", "method": "Plane-wave PAW DFT in VASP 6.6.1, with the potentials In_d, Ga_d_GW, Zn, O and H, at 450 eV, in a periodic amorphous cell of about 72 metal atoms, made self-consistent at the one k-point (¼, ¼, ¼). Each run begins with a rough one in PBEsol, which in a charged cell gives a BRMIX warning, as it starts from neutral atoms. Every run is a single point at a structure that r²SCAN relaxed in our DFT code, in a cell that a learned potential had quenched. A defect's structure is a minimum from a search about one site. It needn't be the lowest there, nor its charge the stable one. The cell has one defect for about 100 O, and a uniform background cancels any charge. Its O are matched to the perfect film's by the least movement, which also names any vacant site, and a distance from the defect is from the nearest of that site and its H. r²SCAN and LAK are meta-GGAs, and HSE06 is a screened hybrid. A shift is a core electron's binding energy, as XPS sees it, less its element's mean in the perfect cell. An initial-state shift has no hole, and is that of the depth of r²SCAN's 1s level, for the metals too. A shift with the hole comes from the cost in total energy of taking an electron from one atom's O 1s, In 3d, Ga 2p or Zn 2p shell and out of the cell, while the valence electrons relax, without spin, and the atoms and the other core electrons are held. That cost less the 1s level's depth is set against its mean over eight O, or two atoms of that metal, drawn at random from the perfect cell, and the difference is added to the initial-state shift. A defect's cell is aligned with the perfect one on the levels of the half of the atoms that lie furthest from the defect. The atoms described are any hydroxyl's O, the nearest metal to any H on metal and, where electrons are trapped, the nearby metal or pair of metals whose spheres gain most s electrons in r²SCAN. Beside an H, those must also match the metals that hold the electrons in our DFT code. If that leaves no O or no metal, the most changed one is added, which is that within 4 Å whose 1s level the defect moves most, up or down. In, Ga and Zn count as bonded to O within 2.65, 2.35 and 2.5 Å, and to H within 2.45, 2.2 and 2.25, and H to O within 1.3.", "film's_making": "The film is modelled by 6 cubic, periodic and stoichiometric cells of 150 atoms, with no surface and no hydrogen of their own. A learned potential cooled each from a melt, at 30 K/ps from 1,900 to 700 K, at no pressure. Most compositions were cooled more slowly, but those like this one then tend to crystallise. 2 more of this film's cells were dropped for beginning to crystallise. r²SCAN relaxed the cells to zero pressure, though a cube keeps a shear stress of about 1 GPa, and aged them: it put a vacancy (neutral, and +2) or a proton at each O, or a hydride beside each metal atom, relaxed, undid that and relaxed again, and kept any form that was over 0.04 eV lower with no O–O or metal–metal bond. A wider search can still find lower ones. A sputtered or ALD film isn't made so, and its structure may differ.", "known_errors": "An initial-state shift can have the wrong sign beside a defect: in our first 450 or so defects, r²SCAN's hole added 0.4 to 1.0 eV at a hydroxyl, and took 0.3 to 1.0 eV from a metal with trapped electrons, 0.2 ± 0.1 from a hydride's metal and 0.1 ± 0.2 from an O beside a vacancy. Beside a charged defect that was alone, with no free carriers, the shifts would be roughly 0.2 eV higher for each positive charge and lower for each negative one, which can be 100% of them, and that isn't added. The few drawn atoms leave the zero of the shifts with a hole unsure by about 0.04 eV, or 8% of a shift of 0.5 eV. In five defects' cells, a cutoff of 600 eV or four k-points moved r²SCAN's shifts by at most 0.01 eV, or 2% of their mean size. Between gases, such shifts were within about 5% of those of PySCF with all electrons, though each metal had only two or three gases. No larger cell was tried, and no second code has repeated a film.", "lab_check": "Against hydroxyls' measured O 1s shifts in eight crystalline hydroxides and oxyhydroxides, r²SCAN's were 14% (0.16 eV) off on average, mostly too small, which passes our bar of 25%. LAK's and HSE06's were 12% off. In amorphous InGaZnO₄, ZnGa₂O₄ and ZnAl₂O₄, seven separations of O 1s from a metal's line, less the same in that metal's own oxide, were 92% (0.23 eV) off in r²SCAN, which misses that bar, though the sources themselves scatter by 0.1 to 0.3 eV. The shifts of metal–metal bonds in GaSe and InSe had the right sign and were 33% too small, but are too few for a test. No shift at a vacancy or a hydride was checked.", "series": "XPS shifts: added H atoms in amorphous In–Zn oxide (In:Zn = 1:5)", "cell": {"name": "cell 6, site 120", "atoms_with_no_defect": "In12 Zn60 O78", "side_Å": 12.22, "film's_density_g/cm³": 5.92}, "charge": "−1", "hydrogen_is": "a hydroxyl", "atoms_within_4_Å_of_the_defect_or_described_below,_by_their_numbers_in_this_cell,_xyz_in_Å": "H 150: 0.00 0.00 0.00; O 101: 0.12 0.06 0.99; O 107: -0.51 -0.42 -1.52; Zn 33: 0.10 -1.93 1.37; Zn 65: -1.04 1.60 1.47; Zn 22: 1.20 -1.61 -1.81; Zn 18: -2.13 0.88 -1.41; O 146: 1.60 -2.35 0.14; O 87: -1.69 2.37 -0.28; Zn 53: 0.16 2.79 -1.17; In 10: -1.78 -2.14 -1.22; In 4: 2.40 0.36 2.14; O 120: 0.75 3.08 0.84; O 98: -1.60 -2.84 0.81; Zn 26: -0.28 0.14 -3.39; O 106: -2.67 0.57 2.08; O 143: -3.27 -0.73 -0.99; O 135: 2.87 -0.59 -2.11; O 89: 0.28 2.00 -3.00; O 99: -0.03 -3.25 -1.76; Zn 24: 3.27 1.13 -1.37; O 84: 3.51 1.32 0.62; Zn 32: -3.84 -0.01 0.67; Zn 60: 0.97 -0.66 4.00", "about_this_form": ["In r²SCAN this form's highest filled level lies over the conduction edge or within 0.3 eV of it, so in a larger cell the band may take its electrons.", "Its H is bonded as at charge +1, and metals nearby trap the two further electrons. Except in Ga-rich films with no In, such forms nearly always lie over their site's form at +1 in HSE06, even with the Fermi level at the conduction edge.", "The film doesn't go back once this defect is undone, so its changes include a lasting rearrangement."], "atoms": [{"line": "O 1s of atom 101", "is": "a hydroxyl's O", "neighbours_(and_how_many_O_each_metal_has)": "Zn at 1.99 Å (5 O), Zn at 2.03 Å (4 O), In at 2.57 Å (4 O); H at 0.994 Å", "from_the_defect_Å": 0.99, "in_the_perfect_film": "Zn at 1.99 Å (4 O), Zn at 1.99 Å (4 O), Zn at 2.06 Å (4 O), In at 2.12 Å (5 O)", "moved_from_there_Å": 1.16, "initial-state_shift_in_r²SCAN_eV": 0.2, "of_which_the_change_from_the_perfect_film_eV": 0.15, "shift_with_the_hole_eV": {"r²SCAN": 0.69, "LAK": 0.81, "HSE06": 0.64}}, {"line": "In 3d of atom 4", "is": "a metal with a share of the trapped electrons", "neighbours": "O at 2.11, 2.21, 2.21 and 2.57 Å; nearest metal Zn at 2.55 Å", "from_the_defect_Å": 3.24, "in_the_perfect_film": "O at 2.07, 2.12, 2.14, 2.18 and 2.26 Å; nearest metal Zn at 2.90 Å", "moved_from_there_Å": 0.37, "s_electrons_gained_in_r²SCAN": 0.19, "initial-state_shift_in_r²SCAN_eV": 0.35, "of_which_the_change_from_the_perfect_film_eV": 0.16, "shift_with_the_hole_eV": {"r²SCAN": -0.32, "LAK": -0.34, "HSE06": -0.42}}, {"line": "Zn 2p of atom 60", "is": "a metal with a share of the trapped electrons", "neighbours": "O at 1.95, 2.02 and 2.02 Å; nearest metal In at 2.55 Å", "from_the_defect_Å": 4.16, "in_the_perfect_film": "O at 1.92, 1.95, 1.99 and 2.00 Å; nearest metal Zn at 2.73 Å", "moved_from_there_Å": 0.3, "s_electrons_gained_in_r²SCAN": 0.06, "initial-state_shift_in_r²SCAN_eV": 0.66, "of_which_the_change_from_the_perfect_film_eV": 0.58, "shift_with_the_hole_eV": {"r²SCAN": -0.14, "LAK": -0.22, "HSE06": -0.21}}], "other_atoms_within_4_Å": {"columns": "the atom (and its neighbours), its distance from the defect in Å, its initial-state shift in r²SCAN, and the change in that from the perfect film, in eV", "rows": ["O 107 (InZn3) 1.66 -0.04 0.00", "Zn 33 (4 O) 2.37 -0.02 -0.10", "Zn 65 (5 O, was 4 O) 2.41 -0.20 0.05", "Zn 22 (5 O, was 4 O) 2.70 0.05 0.00", "Zn 18 (4 O) 2.70 0.06 0.09", "O 146 (Zn4, was InZn3) 2.85 -0.20 -0.19", "O 87 (Zn4) 2.92 0.03 0.04", "Zn 53 (5 O, was 4 O) 3.03 0.11 0.00", "In 10 (5 O) 3.04 -0.06 -0.12", "O 120 (Zn5, was Zn4) 3.28 0.00 0.03", "O 98 (In2Zn2) 3.36 0.39 -0.14", "Zn 26 (4 O) 3.40 -0.05 0.23", "O 106 (InZn3) 3.44 0.11 0.13", "O 143 (InZn3) 3.49 -0.22 -0.01", "O 135 (InZn3) 3.61 0.33 -0.13", "O 89 (Zn4) 3.62 0.49 0.04", "O 99 (InZn3) 3.69 -0.17 -0.30", "Zn 24 (4 O) 3.72 0.54 0.07", "O 84 (In2Zn2) 3.80 0.38 0.09", "Zn 32 (4 O) 3.90 -0.22 0.04"]}, "initial-state_shifts_in_r²SCAN_of_the_cell's_77_O_other_than_a_hydroxyl's": {"mean_change_from_the_perfect_film_of_the_11_within_4_Å_eV": -0.04, "greatest_eV": {"here": 0.6, "at_the_same_sites_in_the_perfect_film": 0.56}, "number_over_+0.8_eV": {"here": 0, "at_the_same_sites_in_the_perfect_film": 0}}, "rough_addition_to_the_shifts_beside_the_defect_if_it_were_alone,_with_no_background_or_free_carriers,_as_a_point_charge_in_the_film's_calculated_static_permittivity_eV": -0.23, "mean_seconds_for_one_hole_on_16_vCPUs,_with_the_last_two_starting_from_r²SCAN's_orbitals": {"the start in PBEsol": 178, "r²SCAN": 261, "LAK": 365, "HSE06": 2038}, "run_times": ["r²SCAN ground state, with core levels and field gradients, in VASP, 2 runs (150 to 151 atoms): 385 to 516 s each on 16 vCPUs (AMD EPYC).", "single points with a core hole in r²SCAN, then LAK, then HSE06, in VASP, 3 runs (151 atoms): 2,116 to 3,718 s each on 16 vCPUs (AMD EPYC, Intel Xeon).", "LAK ground state, with core levels and field gradients, in VASP (151 atoms): 315 s on 16 vCPUs (AMD EPYC).", "HSE06 ground state, with core levels and field gradients, in VASP (151 atoms): 1,970 s on 16 vCPUs (AMD EPYC)."]}